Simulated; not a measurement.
{"material": "amorphous Ta₀.₇Ti₀.₃O₂.₃₅ on monolayer MoS₂", "family": "amorphous insulators on monolayer channels", "design": {"channel": "MoS2", "host": "Ta", "guest": "Ti", "share": 0.3, "nitrogen": 0}, "what": "one periodic stack of amorphous Ta₀.₇Ti₀.₃O₂.₃₅ and monolayer MoS₂, with two interfaces", "formula": "Mo12Ta24Ti10H8O84S24", "method": "A stack is periodic, with one perfect trigonal prismatic sheet of 12 formula units between the two faces of a film of the insulator. The film was melted and quenched alone by the learned potential PET-MAD, with every mass set to 25 u, and four hydrogens on each face, which extra anions balance (two H₂O in an oxide). Restraints kept it within 21 Å, the anions apart, and each hydrogen on an anion near its face. That potential, with D3's dispersion, laid the sheet on the film and set the stack's height. Then r²SCAN+rVV10 relaxed its atoms for up to about eight steps at Γ, and r²SCAN at one other k-point lined up the sheet and the film's middle by the potentials at their atoms. The insulator's edges are medians over 6 cells of the glass alone, which PET-MAD quenched and r²SCAN relaxed. They are from PBE0 with 1/ε∞ of exact exchange, in one snapshot of PET-MAD's zero-point and 300 K vibrations. The sheet is cut from the 2H crystal, as r²SCAN+rVV10 relaxes that. Its edges are the free sheet's in HSE06, each moved as spin–orbit coupling moves r²SCAN's. The code is our DFT code, but for the crystal, the spin–orbit shifts and the glass's ε∞, which are VASP's.", "check_against_measurements": {"summary": "This method failed its check, against 20 barriers for holes by photoemission on MoS₂ and WS₂ of one or more layers. A change of insulator was 1.31 eV off (root mean square), where 0.5 was allowed and predicting no change gives 1.28. The values were 1.0 eV off, and the worst, one each of TiO₂ and ZnO, 2.5 eV. Three changes of channel on silica were 0.95 eV off, against 0.57. Six conduction edges by internal photoemission were from 0.4 eV too low to 1.4 eV too high. These figures are from before hydrogen was tethered to the anions in the melt. The channel's gap, which the barrier for electrons subtracts, is unchecked, as are the density, the permittivity and the bonds.", "properties": {}}, "caveats": ["The barriers rest on the dipoles of the film's faces, which the potential and the assumed amount of hydrogen set, and the standard errors leave that out. The potential feels no long-range field, and nothing keeps a film unpolarised. So a stack's barriers are for the film's middle, between faces whose own can differ by 2 eV. An insulator that is grown on a sheet may meet it quite differently, and its screening of the sheet's gap isn't included.", "A stack has a gap if r²SCAN gives it over 0.3 eV at its one k-point. The others are averaged in, and the mean is unsound if they are the majority.", "By our own rule, a cell is partly crystallised if its cations' strongest Bragg peak is over half a perfect crystal's. Glassy ones have 0.15 to 0.4 of it, and some lie between.", "The hybrid's gaps of these glasses can miss those of real films by about 2 eV either way. Silica's is 9.9 eV against a measured 8.9 (Afanas'ev and Stesmans, 2000).", "The quick quench leaves defects in some films, such as molecules of water, or silicon with under four anions."], "this_stack": {"electron_barrier_ev": 1.089, "hole_barrier_ev": 2.019, "r2scan_gap_at_one_k_point_ev": 2.112}, "mean_of_all_stacks": {"electron_barrier_ev": 0.908, "hole_barrier_ev": 2.202, "percent_with_a_gap": 100.0}, "partly_crystallised": false, "strongest_bragg_peak_of_the_cations": 0.194, "closest_pair_across_without_hydrogen": {"atoms": "S–O", "angstrom": 2.8}, "hydrogens_on_no_anion": 0, "quench_ps": 14.1, "structure_from_learned_potential": {"lattice_angstrom": [[11.0, 0.0, 0.0], [-5.5, 9.526, 0.0], [0.0, 0.0, 25.455]], "sites_fractional": [["Mo", 0.1714, 0.6757, 0.0529], ["S", 0.8357, 0.3398, 0.9927], ["S", 0.8402, 0.3435, 0.1135], ["Mo", 0.3373, 0.0089, 0.0533], ["S", 0.0048, 0.6759, 0.992], ["S", 0.0047, 0.6757, 0.114], ["Mo", 0.1696, 0.1736, 0.0532], ["S", 0.8379, 0.8426, 0.9919], ["S", 0.8382, 0.8426, 0.114], ["Mo", 0.3385, 0.5116, 0.0529], ["S", 0.0041, 0.1744, 0.9918], ["S", 0.0041, 0.1758, 0.1141], ["Mo", 0.5055, 0.8432, 0.0534], ["S", 0.1722, 0.5096, 0.9918], ["S", 0.171, 0.5093, 0.1139], ["Mo", 0.5059, 0.3423, 0.0532], ["S", 0.171, 0.0083, 0.9919], ["S", 0.1696, 0.0071, 0.1138], ["Mo", 0.672, 0.676, 0.053], ["S", 0.3377, 0.3429, 0.9933], ["S", 0.3384, 0.3445, 0.1127], ["Mo", 0.8377, 0.0086, 0.0532], ["S", 0.5053, 0.6774, 0.9921], ["S", 0.5055, 0.6766, 0.1142], ["Mo", 0.6708, 0.1746, 0.0539], ["S", 0.3386, 0.843, 0.9922], ["S", 0.3378, 0.8426, 0.1143], ["Mo", 0.8383, 0.5089, 0.0529], ["S", 0.5047, 0.1752, 0.9924], ["S", 0.5042, 0.1759, 0.1148], ["Mo", 0.0042, 0.842, 0.0528], ["S", 0.6714, 0.5089, 0.9919], ["S", 0.6721, 0.5092, 0.1141], ["Mo", 0.0051, 0.342, 0.0526], ["S", 0.6716, 0.0091, 0.9924], ["S", 0.6722, 0.0094, 0.1149], ["Ti", 0.9614, 0.1162, 0.8054], ["Ta", 0.4376, 0.368, 0.8344], ["O", 0.8784, 0.8014, 0.7341], ["O", 0.2826, 0.176, 0.2118], ["Ta", 0.5629, 0.1864, 0.637], ["O", 0.3216, 0.3169, 0.5641], ["O", 0.8757, 0.4456, 0.7975], ["O", 0.4592, 0.7459, 0.4811], ["Ta", 0.3583, 0.2404, 0.7035], ["O", 0.6194, 0.026, 0.4], ["O", 0.379, 0.0791, 0.6739], ["O", 0.9171, 0.7882, 0.3592], ["O", 0.9522, 0.1282, 0.7363], ["O", 0.4023, 0.8879, 0.7733], ["O", 0.6874, 0.781, 0.3047], ["O", 0.245, 0.5894, 0.8529], ["O", 0.5503, 0.3476, 0.4205], ["Ta", 0.1452, 0.3824, 0.4317], ["Ta", 0.7211, 0.4609, 0.4647], ["O", 0.0661, 0.1181, 0.2794], ["O", 0.4391, 0.8388, 0.3432], ["O", 0.4892, 0.1355, 0.5695], ["O", 0.3401, 0.4037, 0.6975], ["O", 0.6224, 0.1304, 0.8112], ["O", 0.141, 0.8595, 0.7367], ["Ta", 0.9316, 0.4319, 0.3582], ["O", 0.736, 0.3475, 0.6185], ["O", 0.5044, 0.1967, 0.2756], ["O", 0.9737, 0.8107, 0.641], ["O", 0.5735, 0.2834, 0.7189], ["O", 0.9561, 0.7466, 0.2493], ["O", 0.9942, 0.561, 0.6011], ["O", 0.1181, 0.4967, 0.379], ["Ta", 0.5105, 0.47, 0.5851], ["Ta", 0.0692, 0.7872, 0.3295], ["O", 0.7865, 0.0171, 0.8287], ["Ti", 0.7181, 0.6924, 0.3606], ["O", 0.7983, 0.9226, 0.6497], ["O", 0.335, 0.2216, 0.8826], ["O", 0.1736, 0.7859, 0.5221], ["O", 0.4174, 0.9664, 0.4677], ["Ti", 0.4287, 0.6396, 0.8492], ["O", 0.2717, 0.0842, 0.4904], ["O", 0.6976, 0.2713, 0.4718], ["Ta", 0.6421, 0.9106, 0.336], ["O", 0.8881, 0.5484, 0.5141], ["O", 0.0015, 0.5958, 0.3133], ["O", 0.0803, 0.7278, 0.829], ["O", 0.7948, 0.2489, 0.7227], ["O", 0.1239, 0.2395, 0.4836], ["Ta", 0.537, 0.3198, 0.3486], ["O", 0.9079, 0.2768, 0.4125], ["Ta", 0.1619, 0.9358, 0.6549], ["O", 0.7219, 0.6036, 0.6146], ["Ta", 0.7976, 0.0935, 0.6898], ["Ta", 0.0655, 0.5528, 0.8266], ["O", 0.1187, 0.2479, 0.3779], ["Ti", 0.8109, 0.5123, 0.5851], ["O", 0.3798, 0.6995, 0.6956], ["O", 0.6252, 0.0623, 0.6496], ["Ta", 0.4592, 0.7215, 0.5564], ["O", 0.476, 0.5193, 0.8833], ["O", 0.0859, 0.47, 0.4847], ["O", 0.1716, 0.1048, 0.6851], ["O", 0.3571, 0.2824, 0.3229], ["O", 0.6066, 0.7557, 0.3952], ["Ti", 0.695, 0.2131, 0.2723], ["O", 0.9841, 0.4764, 0.8947], ["O", 0.1924, 0.9453, 0.2898], ["Ta", 0.5881, 0.9336, 0.805], ["O", 0.5017, 0.5714, 0.5215], ["O", 0.6855, 0.6101, 0.4406], ["O", 0.0409, 0.0013, 0.8174], ["Ta", 0.4025, 0.9436, 0.3939], ["Ta", 0.2653, 0.7713, 0.7251], ["O", 0.8355, 0.0198, 0.3602], ["Ta", 0.0948, 0.5959, 0.5376], ["O", 0.524, 0.7295, 0.7854], ["O", 0.7985, 0.0953, 0.5092], ["Ta", 0.3423, 0.9702, 0.5336], ["O", 0.6134, 0.3915, 0.8197], ["O", 0.6618, 0.8474, 0.5631], ["O", 0.9156, 0.2873, 0.3062], ["O", 0.6659, 0.9548, 0.7352], ["O", 0.1424, 0.5962, 0.7535], ["Ta", 0.8274, 0.0215, 0.5714], ["O", 0.9925, 0.0234, 0.5547], ["O", 0.4224, 0.1041, 0.3676], ["Ti", 0.9816, 0.1701, 0.3309], ["Ta", 0.9918, 0.8249, 0.792], ["O", 0.6257, 0.6354, 0.7042], ["O", 0.8851, 0.169, 0.6202], ["Ta", 0.1853, 0.1537, 0.5317], ["O", 0.0425, 0.3006, 0.8323], ["O", 0.4844, 0.3334, 0.6382], ["O", 0.4737, 0.6044, 0.6155], ["O", 0.1971, 0.8239, 0.3842], ["O", 0.6628, 0.0271, 0.2794], ["O", 0.2567, 0.6027, 0.5649], ["O", 0.8324, 0.7102, 0.8342], ["O", 0.7559, 0.2965, 0.2168], ["O", 0.7184, 0.324, 0.3364], ["O", 0.3459, 0.2339, 0.7768], ["O", 0.427, 0.875, 0.5671], ["Ta", 0.6979, 0.2971, 0.7738], ["O", 0.6303, 0.5173, 0.3343], ["Ti", 0.5103, 0.6287, 0.4508], ["O", 0.8611, 0.5063, 0.4107], ["Ti", 0.7968, 0.7629, 0.6684], ["O", 0.3848, 0.4857, 0.7927], ["Ti", 0.7509, 0.1552, 0.4488], ["Ta", 0.4501, 0.5909, 0.724], ["O", 0.342, 0.4857, 0.4288], ["O", 0.5171, 0.829, 0.8691], ["O", 0.6348, 0.4375, 0.5367], ["O", 0.2143, 0.0087, 0.5846], ["Ti", 0.3142, 0.1389, 0.2777], ["O", 0.2352, 0.8106, 0.6542], ["H", 0.9143, 0.6536, 0.2344], ["H", 0.9929, 0.8141, 0.2212], ["H", 0.0553, 0.1252, 0.2423], ["H", 0.3472, 0.2598, 0.193], ["H", 0.3179, 0.2348, 0.9188], ["H", 0.7695, 0.61, 0.8354], ["H", 0.8845, 0.4286, 0.9003], ["H", 0.0323, 0.3109, 0.8696]]}, "structure_after_r2scan": {"lattice_angstrom": [[11.0, 0.0, 0.0], [-5.5, 9.526, 0.0], [0.0, 0.0, 25.455]], "sites_fractional": [["Mo", 0.1309, 0.701, 0.0525], ["S", 0.7964, 0.3666, 0.991], ["S", 0.7975, 0.3699, 0.1128], ["Mo", 0.2967, 0.0343, 0.0523], ["S", 0.9649, 0.7012, 0.9905], ["S", 0.9634, 0.7011, 0.1135], ["Mo", 0.1291, 0.1995, 0.0526], ["S", 0.7961, 0.8677, 0.9906], ["S", 0.7969, 0.8675, 0.1135], ["Mo", 0.2976, 0.5352, 0.0533], ["S", 0.964, 0.2013, 0.9908], ["S", 0.9631, 0.201, 0.114], ["Mo", 0.4639, 0.8679, 0.0525], ["S", 0.1329, 0.5351, 0.9919], ["S", 0.1299, 0.5344, 0.1143], ["Mo", 0.4646, 0.3672, 0.0523], ["S", 0.1296, 0.0338, 0.9907], ["S", 0.1281, 0.0318, 0.1134], ["Mo", 0.6301, 0.7008, 0.0521], ["S", 0.2963, 0.3677, 0.992], ["S", 0.2971, 0.3665, 0.1138], ["Mo", 0.797, 0.0346, 0.0524], ["S", 0.4626, 0.7007, 0.9913], ["S", 0.465, 0.7021, 0.1142], ["Mo", 0.631, 0.2007, 0.0524], ["S", 0.2972, 0.8677, 0.991], ["S", 0.2972, 0.8683, 0.1139], ["Mo", 0.7974, 0.5349, 0.0516], ["S", 0.4647, 0.2005, 0.991], ["S", 0.4648, 0.2007, 0.1136], ["Mo", 0.9629, 0.8672, 0.0518], ["S", 0.6305, 0.5341, 0.9908], ["S", 0.6311, 0.5344, 0.1134], ["Mo", 0.9643, 0.3681, 0.0524], ["S", 0.6303, 0.0339, 0.9909], ["S", 0.6308, 0.0345, 0.114], ["Ti", 0.9685, 0.1064, 0.8053], ["Ta", 0.4399, 0.3611, 0.8347], ["O", 0.8875, 0.7933, 0.7327], ["O", 0.2842, 0.1627, 0.2167], ["Ta", 0.5706, 0.1783, 0.6372], ["O", 0.3353, 0.3078, 0.5613], ["O", 0.8805, 0.4425, 0.7947], ["O", 0.4638, 0.7332, 0.4811], ["Ta", 0.3648, 0.2316, 0.7038], ["O", 0.6381, 0.021, 0.4028], ["O", 0.3865, 0.0704, 0.6738], ["O", 0.938, 0.7872, 0.3662], ["O", 0.9588, 0.1176, 0.736], ["O", 0.4088, 0.8802, 0.7714], ["O", 0.7151, 0.7785, 0.3104], ["O", 0.2485, 0.5794, 0.8525], ["O", 0.5711, 0.3317, 0.4189], ["Ta", 0.1606, 0.3727, 0.4293], ["Ta", 0.7356, 0.4479, 0.4656], ["O", 0.0233, 0.0668, 0.2747], ["O", 0.4603, 0.8268, 0.3474], ["O", 0.5001, 0.1281, 0.5694], ["O", 0.3472, 0.3947, 0.6973], ["O", 0.629, 0.1223, 0.8115], ["O", 0.1465, 0.8502, 0.7354], ["Ta", 0.9552, 0.4331, 0.3586], ["O", 0.7452, 0.3402, 0.6195], ["O", 0.5441, 0.1957, 0.2707], ["O", 0.9818, 0.8015, 0.6387], ["O", 0.5794, 0.2758, 0.7193], ["O", 0.9514, 0.7553, 0.2572], ["O", 0.0074, 0.5499, 0.6015], ["O", 0.1414, 0.4982, 0.3791], ["Ta", 0.5225, 0.461, 0.5849], ["Ta", 0.0868, 0.7876, 0.3319], ["O", 0.7929, 0.0044, 0.8271], ["Ti", 0.74, 0.6838, 0.3661], ["O", 0.8069, 0.9143, 0.65], ["O", 0.3205, 0.227, 0.8842], ["O", 0.188, 0.7747, 0.5219], ["O", 0.4358, 0.9644, 0.4684], ["Ti", 0.4342, 0.6341, 0.8484], ["O", 0.2809, 0.0711, 0.4889], ["O", 0.7188, 0.2622, 0.4742], ["Ta", 0.6642, 0.9034, 0.3416], ["O", 0.9023, 0.5377, 0.5148], ["O", 0.0253, 0.6001, 0.3141], ["O", 0.0877, 0.7205, 0.8283], ["O", 0.799, 0.239, 0.7233], ["O", 0.1355, 0.2258, 0.4796], ["Ta", 0.5651, 0.3148, 0.3468], ["O", 0.9302, 0.2778, 0.4129], ["Ta", 0.1695, 0.9274, 0.6539], ["O", 0.7315, 0.5928, 0.615], ["Ta", 0.8051, 0.0875, 0.6902], ["Ta", 0.0699, 0.544, 0.8257], ["O", 0.1386, 0.2479, 0.3717], ["Ti", 0.8258, 0.5051, 0.5861], ["O", 0.3847, 0.6891, 0.6944], ["O", 0.6316, 0.0527, 0.6489], ["Ta", 0.4707, 0.7137, 0.5567], ["O", 0.488, 0.5194, 0.8816], ["O", 0.1069, 0.4625, 0.4843], ["O", 0.1788, 0.0961, 0.6841], ["O", 0.3817, 0.2641, 0.3193], ["O", 0.6326, 0.754, 0.4007], ["Ti", 0.7325, 0.2056, 0.2714], ["O", 0.9805, 0.4649, 0.8921], ["O", 0.2182, 0.9389, 0.2908], ["Ta", 0.5947, 0.9271, 0.8037], ["O", 0.5181, 0.5659, 0.5222], ["O", 0.6963, 0.5942, 0.4415], ["O", 0.0494, 0.9927, 0.817], ["Ta", 0.4201, 0.9358, 0.3946], ["Ta", 0.2707, 0.762, 0.7242], ["O", 0.8555, 0.019, 0.3688], ["Ta", 0.1082, 0.5848, 0.5374], ["O", 0.5285, 0.7219, 0.7844], ["O", 0.8171, 0.0876, 0.5094], ["Ta", 0.3543, 0.9616, 0.5333], ["O", 0.6144, 0.3758, 0.8224], ["O", 0.6733, 0.839, 0.5623], ["O", 0.9387, 0.2863, 0.3071], ["O", 0.6718, 0.946, 0.7339], ["O", 0.1474, 0.5866, 0.7528], ["Ta", 0.84, 0.0125, 0.5725], ["O", 0.0067, 0.0177, 0.5559], ["O", 0.4497, 0.0939, 0.362], ["Ti", 0.99, 0.1549, 0.3294], ["Ta", 0.9988, 0.8163, 0.7915], ["O", 0.6335, 0.6274, 0.7046], ["O", 0.8929, 0.1609, 0.6203], ["Ta", 0.197, 0.1442, 0.5297], ["O", 0.0431, 0.2917, 0.8314], ["O", 0.491, 0.3237, 0.6381], ["O", 0.4854, 0.5948, 0.6158], ["O", 0.2159, 0.8219, 0.3861], ["O", 0.6904, 0.0192, 0.2842], ["O", 0.2696, 0.5944, 0.5667], ["O", 0.8371, 0.7019, 0.8324], ["O", 0.7932, 0.262, 0.2128], ["O", 0.746, 0.326, 0.3337], ["O", 0.3518, 0.2249, 0.777], ["O", 0.4387, 0.8667, 0.5676], ["Ta", 0.7025, 0.2904, 0.7747], ["O", 0.6481, 0.5114, 0.3359], ["Ti", 0.5222, 0.6196, 0.452], ["O", 0.8788, 0.4988, 0.4117], ["Ti", 0.8048, 0.7536, 0.6677], ["O", 0.3898, 0.477, 0.7919], ["Ti", 0.7747, 0.1499, 0.4491], ["Ta", 0.4569, 0.583, 0.7231], ["O", 0.3592, 0.4742, 0.4278], ["O", 0.5216, 0.8233, 0.8677], ["O", 0.6487, 0.4292, 0.5367], ["O", 0.226, 0.9994, 0.5836], ["Ti", 0.3553, 0.1253, 0.2754], ["O", 0.2433, 0.8034, 0.653], ["H", 0.976, 0.7189, 0.2268], ["H", 0.9442, 0.8352, 0.2445], ["H", 0.0919, 0.1155, 0.2472], ["H", 0.3391, 0.2457, 0.1957], ["H", 0.2952, 0.2555, 0.9166], ["H", 0.7769, 0.6022, 0.8372], ["H", 0.8823, 0.4215, 0.9006], ["H", 0.0299, 0.3009, 0.8686]]}, "definitions": "The barrier for holes is the channel's valence edge less the insulator's, and that for electrons is the insulator's conduction edge less the channel's. By our own rule, the glass's valence edge passes over one filled level for every 20 anions, which in oxides usually puts it 0.2 to 0.7 eV under the highest, and with nitrogen can put it further. Its conduction edge passes over up to as many empty levels that are spread over fewer than ten atoms.", "run_times": ["r²SCAN and HSE06 on the channel in our DFT code, 2 runs (3 to 12 atoms): 8 to 30 s each on 16 vCPUs (AMD EPYC, Intel Xeon).", "melt, quench and vibrations of the glass with PET-MAD, 6 runs (97 atoms): 1,392 to 2,177 s each on 4 vCPUs (AMD EPYC).", "r²SCAN relaxation of the glass in our DFT code, 6 runs (97 atoms): 193 to 1,051 s each on 16 vCPUs (AMD EPYC, Intel Xeon).", "levels of the glass in our DFT code, once with HSE06 and twice with dielectric-dependent PBE0, 6 runs (97 atoms): 262 to 552 s each on 16 vCPUs (AMD EPYC, Intel Xeon).", "melt and quench of the film with PET-MAD, 16 runs (126 atoms): 960 to 2,723 s each on 4 vCPUs (AMD EPYC, Intel Xeon).", "relaxation of the sheet on the film with PET-MAD and D3, 16 runs (162 atoms): 347 to 624 s each on 4 vCPUs (AMD EPYC).", "r²SCAN+rVV10 relaxation of the stack in our DFT code, 16 runs (162 atoms): 69 to 230 s each on 16 vCPUs (AMD EPYC, Intel Xeon)."]}